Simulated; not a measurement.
{"molecule": "SnCl4(PMe3)", "what": "The cross section and rate for the ionisation of tetrachloro(trimethylphosphine)tin by electrons, with its polarisability, in the gas", "formula": "C3H9Cl4PSn", "ligands": {"PMe3": "trimethylphosphine"}, "about": "Each species is calculated as one molecule in vacuum, in its lowest form found. Molecules are chosen to fill series, and some have never been made.", "series": ["The ions of MCl4(PMe3), in the gas", "The ions of SnCl4L (L neutral), in the gas"], "method": {"structure": "The lowest form found of the neutral, a singlet, from starts that the learned potential OrbMol-v2 proposed. It was relaxed in ωB97X-D3(BJ), in PySCF.", "cross_section": "The binary-encounter-Bethe (BEB) model of Kim and Rudd (Phys. Rev. A 50, 3954), a formula with no fitted constant, on the binding and kinetic energies of Hartree–Fock orbitals from PySCF 2.15.1. Those are in def2-TZVP. The level with the largest share (92%) of the orbital that ωB97X-D3(BJ)'s ion lacks is moved to ωB97M-V's vertical ionisation energy, as is any that lies above that, and the others keep Hartree–Fock's energies, which are often too deep. The rates depend strongly on those levels, so they're rougher than the peak. It's the total over all the ions that a collision gives, but leaves out excitation followed by autoionisation. Orbitals of like energies are listed together. Atoms beyond Ne have that basis uncontracted, and SBKJC core potentials, after Huo and Kim (Chem. Phys. Lett. 319, 576). Ionisation from those cores is left out.", "on_G₀W₀'s_levels": "The same sum, on ωB97X-D3(BJ)'s orbitals in that basis, with their binding energies from PySCF's G₀W₀ (density-fitted, by analytic continuation), and with no level moved. Each estimates a band of the photoelectron spectrum, without spin–orbit coupling, though beyond about 20 eV a real band often breaks up into satellites. Levels that DFT puts deeper than 40 eV only keep DFT's energies, and are marked so. A level's make-up is Löwdin's, in the free atoms' orbitals.", "dipole_and_polarisability": "ωB97M-V without its VV10 term, in PySCF, with all electrons in x2c-TZVPPall and diffuse functions. The polarisability is the electronic part alone, from the dipole in small static fields."}, "checks_against_measurements": ["On 13 measured peak cross sections of main-group molecules (etchants, CO2 and halides of Si, Ga, Ge and Sn), BEB on Hartree–Fock's levels is off by a mean of 1.54 Å² (20.6%), and it misses the limits that were set beforehand (20% in values, 50% in their differences, and 85% of those with the right sign). Its mean signed error is -9.8%, and its largest is 3.71 Å². Its differences between related molecules are 38% off, and 10 of the 11 that are clearly not zero have the right sign. On those 13, BEB on G₀W₀'s levels is off by 22.7%, and misses the limits too. On 7 more (alcohols, oxides of nitrogen and C2H2), which are too few to judge, the two are off by 12.5% and 20.6%, or 16.1% and 19.5% with a rough value for SiMe4.", "The rates, and the cross sections away from the peak, aren't checked.", "On 240 measured photoelectron bands up to 20 eV, of 50 small closed-shell molecules with no metal (matched in order), G₀W₀ is off by a mean of 0.24 eV (1.6%) and at most 1.0 eV, which passes the limit of 3% that was set beforehand. On 58 measured first bands of closed shells, many with heavy atoms, G₀W₀ is off by a mean of 0.15 eV (1.3%) and at most 0.5 eV, which passes the limit of 3% that was set beforehand. Radicals' aren't checked.", "On 16 measured polarisabilities (of hydrides, halides, three metallocenes and OsO4), ωB97M-V is off by a mean of 0.31 Å³ (3.6%), which passes the limit of 6% that was set beforehand, as do its trends. It had no case like this one, so this counts as unchecked."], "vertical_ionisation_energy_eV": {"ωB97M-V": 9.66, "PBE0-D3(BJ)": 9.41, "r²SCAN-D4": 9.25, "B2GP-PLYP-D3(BJ)": 9.6}, "Hartree–Fock_orbitals_[binding_eV,kinetic_eV,electrons]": [[10.6, 24.3, 2, "moved to the ionisation energy"], [11.6, 24.2, 4], [12.0, 24.3, 2], [12.5, 22.8, 6], [12.8, 22.3, 4], [14.1, 25.6, 4], [14.2, 20.5, 2], [14.5, 23.6, 4], [15.9, 27.7, 2], [16.5, 26.1, 4], [17.3, 20.2, 2], [17.3, 24.0, 4], [18.2, 18.6, 2], [21.3, 21.3, 2], [26.9, 33.6, 4], [28.4, 15.0, 2], [29.0, 14.4, 4], [29.4, 20.2, 2], [29.9, 16.3, 2], [306.7, 435.9, 6]], "BEB_cross_section_Å²": {"10 eV": 0.055, "12 eV": 0.475, "15 eV": 3.2, "20 eV": 9.49, "30 eV": 18.4, "50 eV": 25.6, "70 eV": 26.8, "100 eV": 25.8, "200 eV": 19.9, "500 eV": 11.4, "1000 eV": 6.85}, "its_peak": {"eV": 70, "Å²": 26.8}, "BEB_rate_coefficient_for_Maxwellian_electrons_m³_per_s": {"kT = 2 eV": {"value": 4.7e-16, "with_the_methods'_highest_and_lowest_ionisation_energies": [4.7e-16, 5.3e-16]}, "kT = 3 eV": {"value": 4.5e-15, "with_the_methods'_highest_and_lowest_ionisation_energies": [4.5e-15, 4.7e-15]}, "kT = 5 eV": {"value": 3.3e-14, "with_the_methods'_highest_and_lowest_ionisation_energies": [3.3e-14, 3.4e-14]}, "kT = 10 eV": {"value": 1.8e-13, "with_the_methods'_highest_and_lowest_ionisation_energies": [1.8e-13, 1.8e-13]}}, "on_G₀W₀'s_levels": {"G₀W₀_levels_[binding_eV,kinetic_eV,electrons,make-up]": [[10.0, 24.8, 2, "47% Cl 3p, 32% P 3p"], [10.8, 24.5, 4, "99% Cl 3p"], [11.3, 24.1, 4, "99% Cl 3p"], [11.7, 22.6, 8, "97% Cl 3p"], [13.1, 26.3, 4, "36% C 2p, 34% Cl 3p"], [13.2, 20.7, 2, "56% Cl 3p"], [13.5, 23.5, 4, "46% Cl 3p, 25% C 2p"], [14.9, 28.3, 2, "59% C 2p, 38% H 1s"], [15.4, 26.5, 4, "60% C 2p, 35% H 1s"], [16.1, 21.0, 2, "38% C 2p, 21% H 1s"], [16.1, 24.2, 4, "57% C 2p, 28% H 1s"], [16.8, 18.1, 2, "25% Cl 3p, 22% C 2p"], [19.2, 22.1, 2, "30% C 2p, 23% P 3s"], [23.7, 34.5, 4, "52% C 2s, 34% H 1s"], [24.2, 14.7, 6, "88% Cl 3s"], [25.0, 17.8, 2, "52% Cl 3s"], [25.6, 18.0, 2, "29% Cl 3s, 23% C 2s"], [280.7, 435.5, 6, "99% C 1s", "DFT's"]], "BEB_cross_section_Å²": {"12 eV": 0.88, "15 eV": 4.73, "20 eV": 12.1, "30 eV": 22.2, "50 eV": 29.6, "70 eV": 30.6, "100 eV": 29.1, "200 eV": 22.2, "500 eV": 12.6, "1000 eV": 7.52}, "its_peak": {"eV": 66, "Å²": 30.6}, "BEB_rate_coefficient_for_Maxwellian_electrons_m³_per_s": {"kT = 2 eV": 6.8e-16, "kT = 3 eV": 6.1e-15, "kT = 5 eV": 4.2e-14, "kT = 10 eV": 2.2e-13}, "agreement": "Its first level, at 10.01 eV, is 3% above ωB97M-V's vertical ionisation energy. Its peak is 14% above that on Hartree–Fock's levels, and its rate at kT = 3 eV is 37% above theirs."}, "in_ωB97M-V": {"dipole_moment_D": 8.31, "mean_polarisability_Å³": 23.6}, "atoms_in_ωB97X-D3(BJ)_Å": "Sn 0.000 0.000 0.000; Cl -1.263 1.710 -1.007; Cl -0.346 -0.496 2.274; Cl -1.309 -1.743 -0.798; Cl 1.983 -0.718 -1.043; C 2.822 1.326 1.893; P 1.446 1.926 0.890; C 2.159 2.907 -0.446; C 0.497 3.061 1.925; H 2.419 0.753 2.739; H 3.428 2.165 2.265; H 3.443 0.660 1.278; H 2.774 2.252 -1.079; H 1.344 3.322 -1.056; H 2.777 3.724 -0.044; H -0.331 3.473 1.332; H 0.080 2.501 2.774; H 1.135 3.878 2.294", "run_times": ["ωB97X-D3(BJ) relaxations of a neutral species, with its vibrations, and its single points in four functionals and with spin–orbit coupling, and its ions at that structure, its Hartree–Fock orbitals and its dipole in small fields, in PySCF (18 atoms): 1,246 s on 16 vCPUs (AMD EPYC).", "ωB97X-D3(BJ) single points of a neutral and its cation, with the neutral's Hartree–Fock orbitals and G0W0 levels, in PySCF (18 atoms): 730 s on 16 vCPUs (AMD EPYC)."]}